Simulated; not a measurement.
{"formula": "NbB", "space_group": "Cmcm", "property": "sound speeds, the Debye temperature, and rough estimates of the thermal conductivity", "method": {"name": "Christoffel's equation for sound, starting from the crystal as relaxed in PBE+D3", "program": "dft", "run_in": "PBE+D3", "by_quantity": ["Debye temperature, longitudinal speed of sound, transverse speed of sound: PBE+D3, from the elastic constants"], "in_general": "The elastic constants, from strained cells in the ground state's own method, give the speeds and the Debye temperature. Cahill's model gives the conductivity of a glass, and Slack's formula a rough one for the crystal, with no scattering calculated and the anharmonicity guessed from Poisson's ratio. In our test on 51 measured crystals, with r²SCAN's elastic constants, Slack's was typically off by a factor of 2.6, either way. The ground state's own program gives the stresses. Our own scripts fit the elastic constants to them, and apply the published formulas."}, "values": {"longitudinal_sound_speed_of_a_polycrystal_in_km/s": 8.57, "shear_sound_speed_of_a_polycrystal_in_km/s": 5.29, "Debye_mean_of_the_sound_speeds_in_km/s": 5.82, "highest_sound_speed_in_any_direction_in_km/s": 8.96, "lowest_sound_speed_in_any_direction_in_km/s": 4.82, "acoustic_impedance_of_a_polycrystal_in_MRayl": 66.2, "Debye_temperature_from_the_elastic_constants_in_K": 776, "least_lattice_thermal_conductivity_at_300_K_by_Cahill's_model_in_W/(m_K)": 1.52, "lattice_thermal_conductivity_at_300_K_by_Slack's_formula_in_W/(m_K)": null}, "structure": {"cell": {"a": 3.273, "b": 8.674, "c": 3.142}, "sites": [["Nb", "4c", 0, 0.1456, 0.25], ["B", "4c", 0, 0.4416, 0.25]], "relaxed_in": "PBE+D3", "starting_structure": "a measured one from the Crystallography Open Database"}, "notes_on_the_results": {"notes": ["Sound, from the elastic constants by the DFT code's PBE+D3: in a polycrystal 8.57 km/s lengthwise and 5.29 in shear, from a bulk modulus of 280 GPa, a shear modulus of 216 GPa and a density of 7.72 g/cm³. Its acoustic impedance is 66.2 MRayl.", "The three waves' speeds in km/s are 8.11, 5.84 and 5.42 along a; 8.51, 5.42 and 5.15 along b; 8.53, 5.84 and 5.15 along c. Over all directions they range from 4.82 to 8.96.", "Debye temperature: 776 K, from a mean speed of 5.82 km/s, which is over the single crystal's directions and weights the slowest waves most.", "Cahill's model gives 1.52 W/(m K) at 300 K for the conductivity that its lattice would have as a glass, which is roughly the least that it could have.", "In PBE+D3 it is a metal, whose electrons carry and scatter heat, so Slack's estimate is left out."]}, "run_times": {"this_calculation": ["PBE+D3 relaxation in a fixed cell for the elastic constants, 6 runs (4 atoms, 11,132 k-points): from 22 s to 56 s (both of those: 4 steps) on 16 vCPUs, summing to 3.4 min."]}}